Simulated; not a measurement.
{"formula": "Mn3IrTe8", "space_group": "R-3m", "property": "one free layer's structure and bands, and the energy to peel it off the crystal", "method": {"name": "r²SCAN+rVV10", "program": "dft", "known_error": "Layers with moments or a Hubbard U are all but untested against measurement, and in our tests of r²SCAN+rVV10 on others its exfoliation energies lay within the wide scatter of measurements for three crystals and 35% under the one measurement for a fourth, and of gapless layers only graphene has been compared, whose work function it put 0.3 eV too low."}, "notes": ["Energies are for each Å² that the layer has in the crystal.", "The layer's values leave out spin–orbit coupling.", "The free layer keeps the order of spins that it has within the crystal, and no other was tried.", "r²SCAN can give a metal moments that the real one lacks, so the layer's may be false, and so may the bands that it has with them.", "The shortest contact between the crystal's layers is Te–Te.", "The layer was relaxed with about 14 Å of vacuum between its images, keeping its symmetry, and wasn't tested for distortions or unstable vibrations. Its cell is converged to about 0.3% by its stress, with any steps made between relaxations in fixed cells.", "The space group and the ground state are the bulk crystal's, as are the sizes of the errors in the later notes, though their warnings about the method hold for the layer too.", "The remaining notes are on the crystal's structure and ground state.", "r²SCAN+rVV10 can give a metal moments that are too large, or that the real one lacks, and can choose the wrong order."], "caution": "Some of these results are doubtful; see the notes after them.", "structure": {"free_layer": {"layer_group_in_its_standard_setting": "p-3m1", "cell": {"a": 7.555, "b": 7.555, "gamma": 120.0}, "columns": ["element", "x", "y", "height_Å", "moment_within_its_sphere_μB"], "atoms": [["Mn", 0.0, 0.5, 0.0, 3.49], ["Mn", 0.5, 0.0, 0.0, 3.49], ["Mn", 0.5, 0.5, 0.0, 3.49], ["Ir", 0.0, 0.0, 0.0, -0.06], ["Te", 0.3333, 0.6667, -1.57, -0.18], ["Te", 0.3287, 0.1643, -1.563, -0.13], ["Te", 0.8357, 0.1643, -1.563, -0.13], ["Te", 0.8357, 0.6713, -1.563, -0.13], ["Te", 0.1643, 0.3287, 1.563, -0.13], ["Te", 0.1643, 0.8357, 1.563, -0.13], ["Te", 0.6713, 0.8357, 1.563, -0.13], ["Te", 0.6667, 0.3333, 1.57, -0.18]], "relaxed_in": "r²SCAN+rVV10"}, "bulk_crystal": {"cell": {"a": 7.696, "c": 18.734}, "sites": [["Mn", "9d", 0.5, 0, 0.5], ["Ir", "3b", 0, 0, 0.5], ["Te", "6c", 0, 0, 0.2482], ["Te", "18h", 0.164, 0.836, 0.5809]], "relaxed_in": "r²SCAN+rVV10", "starting_structure": "a calculated one from the Alexandria database"}}, "values": {"exfoliation_energy_meV_per_Å2": 23.2, "exfoliation_energy_meV_per_atom": 99, "exfoliation_energy_from_a_better_stacking_meV_per_Å2": 24.9, "layer_band_gap_eV": 0.0, "layer_states_at_fermi_level_per_eV_per_atom": 0.35, "layer_work_function_eV": 4.97, "layer_magnetic_order": "ferromagnetic", "layer_net_moment_μB_per_formula_unit": 8.85, "layer_thickness_between_outermost_nuclei_Å": 3.14, "layer_strain_when_freed_percent": -1.8, "layer_spacing_in_the_crystal_Å": 6.24, "shortest_contact_between_layers_Å": 3.88}, "ground_state": {"method": "r²SCAN+rVV10", "program": "dft", "energy_above_hull_meV_per_atom": 44, "magnetic_order": "ferromagnetic"}, "notes_on_the_results": {"notes": ["By an estimate from runs of rigid layers, the crystal would gain 1.7 meV/Å² by sliding its layers to another stacking."]}, "run_times": {"this_property": ["r²SCAN+rVV10 single point, 10 runs (12 atoms, spin-polarised): from 14 s (64 k-points, cell with vacuum) to 1.9 min (704 k-points) on 16 vCPUs, summing to 10 min.", "r²SCAN+rVV10 relaxation in a fixed cell, 4 runs (12 atoms, 64 k-points, spin-polarised, cell with vacuum): from 20 s to 24 s (both of those: 4 steps) on 16 vCPUs, summing to 87 s.", "r²SCAN+rVV10 single point with band energies (12 atoms, 64 k-points, bands at 51 k-points, spin-polarised, cell with vacuum): 30 s on 16 vCPUs (AMD EPYC).", "Together these used 3.3 vCPU-hours."]}}